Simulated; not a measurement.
{"formula": "Ba4SnSb4", "space_group": "P4_2/nmc", "property": "lattice thermal conductivity", "of": {"temperature_K": 300}, "method": {"name": "the phonons' Boltzmann equation with three-phonon, four-phonon and isotope scattering, and wave-like tunnelling between branches, on forces from r²SCAN+rVV10", "program": "The DFT code, phono3py 4.13 and FourPhonon 1.3, with our own scripts for the force constants", "known_error": "In our test of r²SCAN near 300 K on 44 crystals that are bonded in three dimensions, it lay typically 13% above single crystals' measured values and 50% above polycrystals', and one in ten was off by a factor of 2."}, "notes": ["The crystal is taken as perfectly ordered, and any mixing of its elements on one kind of site, as in a solid solution, would usually lower the conductivity, and greatly if their masses differ widely.", "The conductivity is a mean over directions, for the perfect lattice as it is at 0 K, whether or not that survives to this temperature.", "The force constants were fitted to the forces in 66 randomly displaced supercells, without the long-range forces of Born charges, for which the crystal's gap in r²SCAN+rVV10 is too narrow.", "The strongest bonds set the cubic forces' share, which says little of a loosely held atom.", "The carriers' medians are weighted by the heat that each mode carries, and that of the free path needn't be the product of the other two. These medians follow whichever modes still carry the heat, so more scattering can raise them.", "Branches are counted from the lowest at each wavevector.", "The phonons' mesh has 441 wavevectors, and a listed mode's share of the heat is that of all its equivalent wavevectors together. The modes nearest Γ also stand for the longer waves that the mesh misses, so their shares, and those of the lowest frequencies, depend on the mesh.", "Tunnelling between branches is in the conductivity, and is left out of the shares of the heat and of the medians.", "Wavevectors q are in the reciprocal axes of the conventional cell.", "The values leave out spin–orbit coupling.", "The remaining notes are on the crystal's structure and ground state.", "With spin–orbit coupling a gap in r²SCAN+rVV10 is usually too narrow, so it needn't be nearer the real one than the gap without."], "caution": "The crystal's structure or ground state is in some doubt; see the notes after the results.", "values": {"conductivity_W_per_m_K": 1.1, "conductivity_by_axis_W_per_m_K": {"a": 1.2, "b": 1.2, "c": 1.0}, "isotopically_pure_conductivity_W_per_m_K": 1.2, "conductivity_in_100_nm_grains_W_per_m_K": 0.83, "conductivity_by_axis_within_one_100_nm_grain_W_per_m_K": {"a": 0.88, "b": 0.88, "c": 0.74}, "frequency_below_which_heat_is_carried_in_100_nm_grains_cm-1": {"50%": 34, "90%": 75}, "percent_of_heat_by_the_lowest_three_branches_in_100_nm_grains": 55, "lattice_thermal_diffusivity_mm2_per_s": 1.2, "isochoric_heat_capacity_MJ_per_m3_K": 0.99, "heat_carriers": {"median_free_path_nm": 25, "median_speed_km_per_s": 1.5, "median_lifetime_ps": 15, "percent_of_heat_capacity_that_carries_half_the_heat": 1.1}, "frequency_below_which_heat_is_carried_cm-1": {"50%": 26, "90%": 68}, "percent_of_heat_by_frequency_cm-1": {"0 to 10": 9, "10 to 20": 25, "20 to 30": 24, "30 to 40": 14, "40 to 50": 7, "50 to 60": 5, "60 to 70": 6, "70 to 80": 3, "80 to 90": 3, "over 90": 3}, "percent_of_heat_by_branch": {"1": 29, "2": 17, "3": 20, "4": 6, "5": 2, "6": 2, "7 to 54": 24}, "modes_that_carry_the_most_heat": [{"branch": 3, "at": "q = (1/7, 0, 1/9)", "equivalent_wavevectors": 8, "frequency_cm-1": 21, "speed_km_per_s": 3.0, "lifetime_ps": 36, "percent_of_heat": 5.0}, {"branch": 1, "at": "q = (1/7, 0, 0)", "equivalent_wavevectors": 4, "frequency_cm-1": 7, "speed_km_per_s": 1.5, "lifetime_ps": 220, "percent_of_heat": 4.6}, {"branch": 3, "at": "q = (1/7, 0, 0)", "equivalent_wavevectors": 4, "frequency_cm-1": 15, "speed_km_per_s": 3.1, "lifetime_ps": 50, "percent_of_heat": 4.3}, {"branch": 1, "at": "q = (1/7, 1/7, 1/9)", "equivalent_wavevectors": 8, "frequency_cm-1": 13, "speed_km_per_s": 1.6, "lifetime_ps": 81, "percent_of_heat": 2.8}, {"branch": 1, "at": "q = (1/7, 1/7, 0)", "equivalent_wavevectors": 4, "frequency_cm-1": 10, "speed_km_per_s": 1.4, "lifetime_ps": 140, "percent_of_heat": 2.2}, {"branch": 3, "at": "q = (1/7, 1/7, 1/9)", "equivalent_wavevectors": 8, "frequency_cm-1": 27, "speed_km_per_s": 3.0, "lifetime_ps": 17, "percent_of_heat": 2.2}, {"branch": 2, "at": "q = (0, 0, 1/9)", "equivalent_wavevectors": 2, "frequency_cm-1": 8, "speed_km_per_s": 1.6, "lifetime_ps": 180, "percent_of_heat": 2.1}, {"branch": 1, "at": "q = (0, 0, 1/9)", "equivalent_wavevectors": 2, "frequency_cm-1": 8, "speed_km_per_s": 1.6, "lifetime_ps": 180, "percent_of_heat": 2.1}], "heat_capacity_weighted_anharmonic_linewidth_percent_of_frequency": 2.2, "cubic_forces_at_classical_thermal_displacements_percent_of_harmonic": 21, "four_phonon_percent_of_heat_carrying_phonons_scattering": 7, "tunnelling_percent_of_conductivity": 11}, "structure": {"origin_choice": 2, "cell": {"a": 10.052, "c": 7.316}, "sites": [["Ba", "8g", 0.25, 0.0156, 0.5587], ["Sn", "2a", 0.75, 0.25, 0.75], ["Sb", "8g", 0.25, 0.5144, 0.0378]], "relaxed_in": "r²SCAN+rVV10", "starting_structure": "a calculated one from the Alexandria database"}, "ground_state": {"method": "r²SCAN+rVV10", "program": "dft", "energy_above_hull_meV_per_atom": 16, "magnetic_order": "none"}, "notes_on_the_results": {"notes": ["The conductivity would be 7% higher without four-phonon scattering, and unchanged in the relaxation-time approximation.", "Our own correction for the longest sound waves, which phono3py's mesh samples poorly, gives 11% of the conductivity.", "The grains' walls are taken to scatter every phonon. The conductivity in grains includes 0.13 W/(m K) of tunnelling, which was calculated again with the walls' scattering added to the modes' widths. The values by axis within one grain include tunnelling.", "Tunnelling isn't calculated again for the mean values without four-phonon scattering and with one isotope of each element, but is held at 0.12 W/(m K).", "By the fitted force constants, the lowest optical mode at Γ is 36 cm⁻¹, moving the atoms mostly perpendicular to c, with 57% of its kinetic energy on Ba and 43% on Sb; and the lowest mode of the waves that double the cell, at X, is 24 cm⁻¹, moving the atoms mostly along c, with 46% of its kinetic energy on Ba, 43% on Sb and 11% on Sn. Under 40 cm⁻¹ the fit can be off by tens of cm⁻¹, and can hide a weak instability. A mode can be low because its atoms are heavy, so these shares needn't show which atom is held most loosely.", "A separate calculation of its harmonic spectrum, by frozen waves, found no imaginary mode at its own wavevectors.", "The remaining notes are on the crystal's structure and ground state.", "In r²SCAN+rVV10, a gap as narrow as this crystal's is often half the real one, or less.", "Spin–orbit coupling takes the ground state's density of states at the Fermi level from 0.00 to 0.03 per eV per atom."]}, "run_times": {"this_property": ["Drawing of randomly displaced supercells: 1 s on 4 vCPUs (Intel Xeon).", "r²SCAN+rVV10 single point, 70 runs: from 23 s (54 atoms, 2×2×2 k-mesh) to 4.3 min (90 atoms, 16 k-points) on 16 vCPUs, summing to 88 min.", "phono3py and FourPhonon, phonon Boltzmann transport with three-phonon scattering and randomly sampled four-phonon processes, after a fit of force constants to given forces (18 atoms, 441 three-phonon q-points): 3.0 min on 16 vCPUs (AMD EPYC).", "Together these used 24 vCPU-hours."]}}